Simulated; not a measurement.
{"formula": "MgV5O12", "space_group": "P1", "property": "Bader charges", "method": {"name": "r²SCAN+U (U = 1 eV on V), with Bader's analysis of the density", "program": "our DFT code", "known_error": "In our tests on over 100 crystals, our DFT code's and VASP's mean charges of an element differed by 0.01 e in the median, and by about 0.3 e at most, in perchlorates, where our DFT code's match a calculation with all the electrons."}, "notes": ["Sites are numbered by element in the order of the structure's list, and are given only where an element's atoms differ by 0.05 e or more.", "A Bader charge is not an oxidation state: in a salt it's usually smaller, and in an alloy it also counts how the atoms share the space.", "Our own script averages the atoms' charges, and gives any maximum of the density on a bond between two like atoms of a non-metal or metalloid to those atoms.", "The remaining notes are on the crystal's structure and ground state.", "r²SCAN+U can choose the wrong magnetic order, or give one to a crystal that really has none.", "A U can give moments to a compound with one d electron that really has none, as it does the metal SrVO₃, and VO₂, whose ions really pair."], "caution": "The crystal's structure or ground state is in some doubt; see the notes after the results.", "values": {"mean_charges_e": {"Mg": 1.76, "V": 2.25, "O": -1.09}, "charges_of_unlike_sites_e": {"V1": 2.22, "V2": 2.2, "V3": 2.33, "V4": 2.36, "V5": 2.17, "O1": -1.2, "O2": -1.09, "O3": -0.9, "O4": -0.89, "O5": -1.13, "O6": -1.2, "O7": -0.91, "O8": -1.13, "O9": -1.27, "O10": -1.29, "O11": -1.11, "O12": -0.93}, "mean_basin_volumes_Å3": {"Mg": 4.6, "V": 6.9, "O": 12.6}}, "structure": {"cell": {"a": 4.841, "b": 5.22, "c": 7.583, "alpha": 96.5, "beta": 90.12, "gamma": 90.26}, "sites": [["Mg", "1a", -0.001, 0.0017, -0.0021], ["V", "1a", 0.015, 0.4387, 0.3085], ["V", "1a", 0.4881, 0.518, 0.0043], ["V", "1a", 0.4921, 0.9004, 0.7487], ["V", "1a", 0.5125, 0.9464, 0.2974], ["V", "1a", 0.9737, 0.4008, 0.7531], ["O", "1a", 0.1688, 0.3763, 0.0559], ["O", "1a", 0.1936, 0.0775, 0.7533], ["O", "1a", 0.1913, 0.7023, 0.3615], ["O", "1a", 0.3196, 0.2003, 0.3568], ["O", "1a", 0.3198, 0.5905, 0.7665], ["O", "1a", 0.3652, 0.8663, 0.0738], ["O", "1a", 0.6125, 0.8921, 0.5452], ["O", "1a", 0.6855, 0.5718, 0.214], ["O", "1a", 0.6912, 0.205, 0.8753], ["O", "1a", 0.7866, 0.7033, 0.8727], ["O", "1a", 0.8173, 0.0774, 0.2367], ["O", "1a", 0.877, 0.4009, 0.546]], "relaxed_in": "r²SCAN+U (U = 1 eV on V)", "starting_structure": "a calculated one from the Materials Project"}, "ground_state": {"method": "r²SCAN+U", "program": "our DFT code", "energy_above_hull_meV_per_atom": 58, "magnetic_order": "ferromagnetic", "kind_of_order_is_decided_in_this_method": false}, "notes_on_the_results": {"notes": ["The remaining notes are on the crystal's structure and ground state.", "Another structure of this formula, one from the Materials Project in space group C2, lies 18 meV per atom below the crystal.", "The magnetic order is undecided, since the lowest states are too close to rank with confidence.", "The gap depends on the order: in r²SCAN+U and on the same k-points, another state, with opposed spins and no net moment, has a gap that is 0.18 eV wider."]}, "run_times": {"this_property": ["Our DFT code, r²SCAN+U single point with Bader charges (18 atoms, 192 k-points, spin-polarised): 1.7 min on 16 vCPUs (AMD EPYC)."]}}